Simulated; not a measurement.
{"formula": "LaIn(AsO4)2", "space_group": "I-4", "property": "infrared spectrum", "method": {"name": "r²SCAN, from the harmonic vibrations at Γ and the Born charges", "program": "dft", "known_error": "In our tests of r²SCAN on 200 measured infrared and Raman lines of 41 crystals, half of the frequencies were within 1.6% and nine in ten within 7%, soft ones worst, but no intensity was compared with a measurement."}, "notes": ["By symmetry, the optical modes are 6A, seen in Raman spectra alone; and 9B + 9E, seen in both Raman and infrared spectra.", "Only a few kinds of bond are examined in naming a mode's motion, so it may also stretch others.", "The lines are at their harmonic, transverse frequencies. Stability away from Γ wasn't calculated. Intensities are areas, averaged over directions and for a mole of the formula as it's written. A relative one has the largest as 100, and is null where symmetry forbids the line. Brackets give the direction of the field that is absorbed. Only the main shares of the kinetic energy are given.", "The remaining notes are on the crystal's structure and ground state.", "The gap in r²SCAN is typically 20 to 30% too narrow, by our tests."], "values": {"infrared_active_lines": 18, "strongest_line_cm-1": 754, "its_intensity_km_per_mol": 2708, "total_intensity_km_per_mol": 8719, "highest_polar_longitudinal_frequency_cm-1": 868, "lines": [{"frequency_cm-1": 108, "symmetry": "B (∥ c)", "relative_intensity": 10, "raman_active": true, "kinetic_energy": "In 68%, As 19%", "motion": "stretches In–O"}, {"frequency_cm-1": 112, "symmetry": "E (⊥ c)", "relative_intensity": 10, "raman_active": true, "kinetic_energy": "O 39%, La 33%, In 15%"}, {"frequency_cm-1": 117, "symmetry": "E (⊥ c)", "relative_intensity": 15, "raman_active": true, "kinetic_energy": "In 46%, O 33%, La 15%"}, {"frequency_cm-1": 134, "symmetry": "B (∥ c)", "relative_intensity": 2, "raman_active": true, "kinetic_energy": "As 45%, La 34%, O 15%"}, {"frequency_cm-1": 195, "symmetry": "E (⊥ c)", "relative_intensity": 15, "raman_active": true, "kinetic_energy": "O 43%, As 39%", "motion": "shifts AsO₄ groups"}, {"frequency_cm-1": 213, "symmetry": "B (∥ c)", "relative_intensity": 1, "raman_active": true, "kinetic_energy": "As 41%, La 38%, O 19%", "motion": "shifts AsO₄ groups"}, {"frequency_cm-1": 237, "symmetry": "A", "relative_intensity": null, "raman_active": true, "kinetic_energy": "O 100%", "motion": "turns AsO₄ groups"}, {"frequency_cm-1": 248, "symmetry": "E (⊥ c)", "relative_intensity": 4, "raman_active": true, "kinetic_energy": "O 62%, As 20%"}, {"frequency_cm-1": 281, "symmetry": "A", "relative_intensity": null, "raman_active": true, "kinetic_energy": "O 100%", "motion": "turns AsO₄ groups"}, {"frequency_cm-1": 301, "symmetry": "B (∥ c)", "relative_intensity": 21, "raman_active": true, "kinetic_energy": "O 83%, As 16%", "motion": "bends AsO₄ groups"}, {"frequency_cm-1": 309, "symmetry": "E (⊥ c)", "relative_intensity": 5, "raman_active": true, "kinetic_energy": "O 72%, As 23%"}, {"frequency_cm-1": 351, "symmetry": "A", "relative_intensity": null, "raman_active": true, "kinetic_energy": "O 100%", "motion": "bends AsO₄ groups"}, {"frequency_cm-1": 382, "symmetry": "B (∥ c)", "relative_intensity": 0, "raman_active": true, "kinetic_energy": "O 97%", "motion": "bends AsO₄ groups"}, {"frequency_cm-1": 402, "symmetry": "E (⊥ c)", "relative_intensity": 49, "raman_active": true, "kinetic_energy": "O 77%, As 22%", "motion": "bends AsO₄ groups"}, {"frequency_cm-1": 439, "symmetry": "E (⊥ c)", "relative_intensity": 1, "raman_active": true, "kinetic_energy": "O 88%", "motion": "bends AsO₄ groups"}, {"frequency_cm-1": 454, "symmetry": "B (∥ c)", "relative_intensity": 7, "raman_active": true, "kinetic_energy": "O 92%", "motion": "bends AsO₄ groups"}, {"frequency_cm-1": 491, "symmetry": "A", "relative_intensity": null, "raman_active": true, "kinetic_energy": "O 100%", "motion": "bends AsO₄ groups"}, {"frequency_cm-1": 496, "symmetry": "B (∥ c)", "relative_intensity": 15, "raman_active": true, "kinetic_energy": "O 91%", "motion": "bends AsO₄ groups"}, {"frequency_cm-1": 722, "symmetry": "B (∥ c)", "relative_intensity": 34, "raman_active": true, "kinetic_energy": "O 86%", "motion": "stretches As–O antisymmetrically"}, {"frequency_cm-1": 754, "symmetry": "E (⊥ c)", "relative_intensity": 100, "raman_active": true, "kinetic_energy": "O 80%, As 20%", "motion": "stretches As–O antisymmetrically"}, {"frequency_cm-1": 776, "symmetry": "E (⊥ c)", "relative_intensity": 26, "raman_active": true, "kinetic_energy": "O 82%, As 18%", "motion": "stretches As–O antisymmetrically"}, {"frequency_cm-1": 780, "symmetry": "B (∥ c)", "relative_intensity": 5, "raman_active": true, "kinetic_energy": "O 80%, As 19%", "motion": "stretches As–O antisymmetrically"}, {"frequency_cm-1": 801, "symmetry": "A", "relative_intensity": null, "raman_active": true, "kinetic_energy": "O 100%", "motion": "stretches As–O symmetrically"}, {"frequency_cm-1": 813, "symmetry": "A", "relative_intensity": null, "raman_active": true, "kinetic_energy": "O 100%", "motion": "stretches As–O symmetrically"}]}, "structure": {"cell": {"a": 5.015, "c": 11.577}, "sites": [["La", "2a", 0, 0, 0], ["In", "2c", 0, 0.5, 0.25], ["As", "2b", 0, 0, 0.5], ["As", "2d", 0, 0.5, 0.75], ["O", "8g", 0.1339, 0.2489, 0.4194], ["O", "8g", 0.1581, 0.7505, 0.8223]], "relaxed_in": "r²SCAN", "starting_structure": "a calculated one from the Alexandria database"}, "ground_state": {"method": "r²SCAN", "program": "dft", "energy_above_hull_meV_per_atom": 67, "magnetic_order": "none"}, "notes_on_the_results": {"notes": ["The Born charges, as means over directions and each element's atoms, are 4.32 for La, 4.03 for In, 3.97 for As and −2.04 for O. A line's dipole needn't follow from the mean Born charges, since their principal values run from −2.92 to −1.32 for O."]}, "run_times": {"this_property": ["r²SCAN DFPT Γ-point phonons, permittivity and Born charges with their ground state (12 atoms, 128 k-points, further k-points of its own for the field's response): 54 s on 16 vCPUs (Intel Xeon)."]}}